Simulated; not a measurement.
{"formula": "C6H8O6", "space_group": "P2_1", "property": "band gap", "method": {"name": "HSE06, without phonons or spin–orbit coupling, but for the values that name the coupling", "program": "dft", "known_error": "In our tests on crystals of molecules or rare-gas atoms, HSE06's gap was 2 to 4.6 eV narrower than our G₀W₀'s and 3.8 narrower than one measured band gap, though 0.3 above one edge of absorption."}, "notes": ["HSE06's band edges were sought on its k-mesh, at points where the ground state's bands lie at or near their edges, and where its own levels pointed to a narrower gap. So a place that symmetry doesn't fix is usually taken from those bands, and is only rough.", "Coordinates of k are in the reciprocal axes of the conventional cell."], "values": {"band_gap_eV": 6.19, "gap_type": "indirect", "valence_top_at": "near k = (0.45, 0, −0.34)", "conduction_bottom_at": "zone-boundary point k = (0.5, 0, 0)", "least_direct_gap_eV": 6.24, "least_direct_gap_at": "near k = (0.45, 0, −0.17)", "band_gap_with_spin_orbit_eV": 6.19}, "structure": {"cell": {"a": 6.442, "b": 7.304, "c": 6.661, "beta": 93.46}, "sites": [["C", "2a", 0.0859, 0, 0.2866], ["C", "2a", 0.1731, 0.9435, 0.4955], ["C", "2a", 0.2675, 0.5829, 0.2202], ["C", "2a", 0.3502, 0.816, 0.444], ["C", "2a", 0.3943, 0.7155, 0.1012], ["C", "2a", 0.4143, 0.8844, 0.2384], ["H", "2a", 0.0046, 0.1306, 0.2783], ["H", "2a", 0.0554, 0.8738, 0.5789], ["H", "2a", 0.1097, 0.3941, 0.9194], ["H", "2a", 0.1582, 0.1749, 0.6485], ["H", "2a", 0.2195, 0.8582, 0.9188], ["H", "2a", 0.4327, 0.4478, 0.7572], ["H", "2a", 0.4741, 0.8085, 0.5616], ["H", "2a", 0.4536, 0.1519, 0.9125], ["O", "2a", 0.042, 0.3564, 0.789], ["O", "2a", 0.1777, 0.4455, 0.1599], ["O", "2a", 0.2643, 0.0203, 0.1729], ["O", "2a", 0.2642, 0.0913, 0.6035], ["O", "2a", 0.2673, 0.632, 0.4128], ["O", "2a", 0.3065, 0.7504, 0.9074]], "relaxed_in": "r²SCAN+rVV10", "starting_structure": "a measured one from the Crystallography Open Database"}, "ground_state": {"method": "r²SCAN+rVV10", "program": "dft", "energy_above_hull_meV_per_atom": 219, "band_gap_eV": 4.84, "magnetic_order": "none"}, "notes_on_the_results": {"notes": ["Spin–orbit coupling doesn't change the gap in r²SCAN on this structure, and so is taken not to change HSE06's."]}, "run_times": {"this_property": ["HSE06 single point with band energies (40 atoms, 3×3×3 k-mesh, bands at 9 k-points): 18 s on 16 vCPUs (AMD EPYC).", "r²SCAN single point (40 atoms, 36 k-points): 26 s on 4 vCPUs (Intel Xeon).", "r²SCAN single point (40 atoms, 126 k-points): 9 s on 16 vCPUs (AMD EPYC).", "r²SCAN single point with band energies, 3 runs (40 atoms, 36 k-points): from 6 s (bands at 10 k-points) to 22 s (bands at 90 k-points) on 16 vCPUs (AMD EPYC), summing to 39 s.", "r²SCAN+SOC single point with band energies (40 atoms, 36 k-points, with a search for the band edges over many further k-points): 48 s on 16 vCPUs (AMD EPYC).", "Together these used 32 vCPU-minutes.", "Of these, the runs added for a study of the band edges with spin–orbit coupling (methods run: r²SCAN, r²SCAN+SOC) used 27 vCPU-minutes.", "A calculation may also rest on runs that weren't added for it."]}}